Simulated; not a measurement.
{"formula": "C16H18N2S2", "space_group": "P2_1/c", "property": "electric field gradients and quadrupole couplings", "method": {"name": "r²SCAN+rVV10", "program": "dft", "known_error": "In our tests on 74 crystals, 83 quadrupole couplings of various elements lay typically 10% from the measured ones, and within 25% four times in five, though small ones can be far off."}, "notes": ["The gradients are for atoms at rest. Vzz is the tensor's principal value of largest size. A coupling is the size of eQVzz/h, for the isotope's tabulated quadrupole moment Q (Stone, IAEA, INDC(NDS)-0833, 2021). A site's number counts its element's sites in the structure's order.", "Our tests had no ²H, and no ¹⁴N in a molecule. Where water or a CH₃, NH₃ or NH₄ group turns, a measured coupling is an average, and can be far smaller.", "The remaining notes are on the crystal's structure and ground state.", "In a crystal of molecules, the gap in r²SCAN+rVV10 was typically 35 to 45% narrower than by G₀W₀ in our tests."], "caution": "Some of these results are doubtful; see the notes after them.", "structure": {"cell": {"a": 6.184, "b": 7.256, "c": 17.212, "beta": 106.12}, "sites": [["C", "4e", 0.026, 0.2067, 0.2944], ["C", "4e", 0.0546, 0.0802, 0.3589], ["C", "4e", 0.1455, -0.0026, 0.6368], ["C", "4e", 0.1767, 0.1345, 0.5804], ["C", "4e", 0.195, 0.7239, 0.2493], ["C", "4e", 0.3761, 0.1522, 0.0259], ["C", "4e", 0.3913, 0.5395, 0.5642], ["C", "4e", 0.4178, 0.6867, 0.5045], ["H", "4e", 0.0247, 0.1723, 0.5325], ["H", "4e", 0.1617, 0.2189, 0.7801], ["H", "4e", 0.2157, 0.043, 0.4001], ["H", "4e", 0.2231, 0.1563, 0.9743], ["H", "4e", 0.2684, 0.6925, 0.8018], ["H", "4e", 0.2413, 0.5654, 0.5847], ["H", "4e", 0.2706, 0.6868, 0.4513], ["H", "4e", 0.4279, 0.6762, 0.0319], ["H", "4e", 0.4646, 0.0423, 0.8817], ["N", "4e", 0.3674, 0.2081, 0.5852], ["S", "4e", 0.369, 0.5869, 0.2126]], "relaxed_in": "r²SCAN+rVV10", "starting_structure": "a measured one from the Crystallography Open Database"}, "values": {"sites": {"C1": {"Vzz_1e21_V_per_m2": 2.17, "asymmetry": 0.16}, "C2": {"Vzz_1e21_V_per_m2": 2.41, "asymmetry": 0.11}, "C3": {"Vzz_1e21_V_per_m2": -2.13, "asymmetry": 0.42}, "C4": {"Vzz_1e21_V_per_m2": 3.1, "asymmetry": 0.08}, "C5": {"Vzz_1e21_V_per_m2": -2.76, "asymmetry": 0.18}, "C6": {"Vzz_1e21_V_per_m2": 1.99, "asymmetry": 0.14}, "C7": {"Vzz_1e21_V_per_m2": -0.54, "asymmetry": 0.83}, "C8": {"Vzz_1e21_V_per_m2": -0.39, "asymmetry": 0.41}, "H1": {"Vzz_1e21_V_per_m2": 2.59, "asymmetry": 0.06, "isotope": "2H", "quadrupole_coupling_size_MHz": 0.179, "highest_NQR_line_MHz": 0.137}, "H2": {"Vzz_1e21_V_per_m2": 2.92, "asymmetry": 0.06, "isotope": "2H", "quadrupole_coupling_size_MHz": 0.201, "highest_NQR_line_MHz": 0.154}, "H3": {"Vzz_1e21_V_per_m2": 2.88, "asymmetry": 0.05, "isotope": "2H", "quadrupole_coupling_size_MHz": 0.199, "highest_NQR_line_MHz": 0.152}, "H4": {"Vzz_1e21_V_per_m2": 2.51, "asymmetry": 0.05, "isotope": "2H", "quadrupole_coupling_size_MHz": 0.173, "highest_NQR_line_MHz": 0.132}, "H5": {"Vzz_1e21_V_per_m2": 2.88, "asymmetry": 0.06, "isotope": "2H", "quadrupole_coupling_size_MHz": 0.199, "highest_NQR_line_MHz": 0.152}, "H6": {"Vzz_1e21_V_per_m2": 2.72, "asymmetry": 0.02, "isotope": "2H", "quadrupole_coupling_size_MHz": 0.188, "highest_NQR_line_MHz": 0.142}, "H7": {"Vzz_1e21_V_per_m2": 2.7, "asymmetry": 0.01, "isotope": "2H", "quadrupole_coupling_size_MHz": 0.187, "highest_NQR_line_MHz": 0.141}, "H8": {"Vzz_1e21_V_per_m2": 2.72, "asymmetry": 0.02, "isotope": "2H", "quadrupole_coupling_size_MHz": 0.188, "highest_NQR_line_MHz": 0.142}, "H9": {"Vzz_1e21_V_per_m2": 2.72, "asymmetry": 0.02, "isotope": "2H", "quadrupole_coupling_size_MHz": 0.188, "highest_NQR_line_MHz": 0.142}, "N": {"Vzz_1e21_V_per_m2": -8.42, "asymmetry": 0.23, "Vzz_axis": "at 52° to its shortest bond (to C)", "isotope": "14N", "quadrupole_coupling_size_MHz": 4.16, "highest_NQR_line_MHz": 3.36}, "S": {"Vzz_1e21_V_per_m2": 15.8, "asymmetry": 0.48, "isotope": "33S", "quadrupole_coupling_size_MHz": 26.6, "highest_NQR_line_MHz": 13.8}}}, "ground_state": {"method": "r²SCAN+rVV10", "program": "dft", "energy_above_hull_meV_per_atom": 186, "magnetic_order": "none"}, "notes_on_the_results": {"notes": ["By Löwdin's projections, N's p orbital along the axis of Vzz holds 1.59 electrons, and the two across it 1.15 each on average. These counts move charge from anions to cations, so they compare only between sites with like neighbours, and to about 0.03 electron. In our tests such counts followed large changes of a gradient, but not always those of about 10%.", "Where the asymmetry is near 1, Vzz's sign and axis say little.", "The remaining notes are on the crystal's structure and ground state.", "Its volume ends 6% smaller than in the measured structure from which it began. The calculation leaves out thermal and zero-point expansion."]}, "run_times": {"this_property": ["r²SCAN+rVV10 single point with electric field gradients (76 atoms, 60 k-points): 28 s on 16 vCPUs (Intel Xeon).", "r²SCAN+rVV10 single point (76 atoms, 60 k-points): 47 s on 16 vCPUs (Intel Xeon).", "Together these used 20 vCPU-minutes."]}}